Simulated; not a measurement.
{"formula": "Hf(SO4)2", "space_group": "Pnma", "property": "lattice thermal conductivity", "of": {"temperature_K": 600}, "method": {"name": "the phonons' Boltzmann equation with three-phonon, four-phonon and isotope scattering, and wave-like tunnelling between branches, on forces from r²SCAN", "program": "The DFT code, phono3py 4.13 and FourPhonon 1.3, with our own scripts for the force constants", "known_error": "In our tests near 300 K, some in PBEsol, crystals that were too anharmonic for this method or had imaginary modes came out at 0.3 to 4 times the measured value."}, "notes": ["The crystal is taken as perfectly ordered, and any mixing of its elements on one kind of site, as in a solid solution, would usually lower the conductivity, and greatly if their masses differ widely.", "An element's sites are numbered in the order in which the structure lists them.", "Wavevectors q are in the reciprocal axes of the conventional cell.", "The values leave out spin–orbit coupling.", "The remaining notes are on the crystal's structure and ground state.", "The gap in r²SCAN is typically 20 to 30% too narrow, by our tests."], "caution": "Some of these results are doubtful; see the notes after them.", "values": {"conductivity_W_per_m_K": null}, "structure": {"cell": {"a": 8.594, "b": 5.447, "c": 10.913}, "sites": [["Hf", "4c", 0.2448, 0.25, 0.1036], ["S", "4c", 0.1467, 0.25, 0.4072], ["S", "4c", 0.4986, 0.25, 0.6554], ["O", "4c", 0.07, 0.25, 0.9677], ["O", "4c", 0.1077, 0.25, 0.746], ["O", "4c", 0.2612, 0.25, 0.307], ["O", "4c", 0.4869, 0.25, 0.1428], ["O", "8d", 0.1057, 0.5327, 0.1621], ["O", "8d", 0.1674, 0.0287, 0.4825]], "relaxed_in": "r²SCAN", "starting_structure": "a calculated one from the Materials Cloud three-dimensional crystals database, as copied in the data set Massive Atomic Diversity"}, "ground_state": {"method": "r²SCAN", "program": "dft", "energy_above_hull_meV_per_atom": 0, "magnetic_order": "none"}, "notes_on_the_results": {"notes": ["The conductivity isn't settled, since the calculation gives its phonons a mean width of 12.3% of their frequencies, which is too wide for the method, whose limit is 8%. That width may be the method's error, since the crystal has stiff bonds, with phonons up to 1361 cm⁻¹, and where such bonds swing, as in a molecular ion, this method can overstate four-phonon scattering. Without four-phonon scattering, whose calculated rates are unsure once they are so high, the mean width would be 4.3%. The fitted force constants give no imaginary phonon.", "The solution itself came to 1.10 W/(m K), as a mean over directions. That and the figures below may be far off, and count as no values. In our tests, crystals that were too anharmonic mostly came out at 0.4 to 0.9 times their measured conductivities, but CuI at 4 times. The force constants were fitted to the forces in 36 randomly displaced supercells, with Born charges found by perturbation theory with r²SCAN.", "By direction, the solution came to 1.01 W/(m K) along a, 1.27 along b and 1.01 along c.", "The heat capacity is 3.01 MJ/(m³ K). In displacements as large as classical thermal motion's, the cubic forces are 17% of the harmonic ones. The strongest bonds set that figure, which says little of a loosely held atom. Over all the modes, most of which carry little heat, the phonons' widths are on average 12.3% of their frequencies, and would be 4.3% without four-phonon scattering. Four-phonon collisions make 39% of the scattering of those that carry the heat.", "Half of the heat is carried by phonons below 64 cm⁻¹, and nine tenths below 463, in a spectrum that reaches 1361 and whose widest gap runs from 646 to 1023. Half is carried by free paths of over 1.3 nm, in modes that hold 0.77% of the heat capacity. Half is carried by phonons that are faster than 2.3 km/s, and half by those that live longer than 0.82 ps. These medians follow whichever modes still carry the heat, so more scattering can raise them.", "By frequency, in steps of 200 cm⁻¹ from zero, the shares of the heat are 74, 12, 6, 2, 0 and 2%, with 4% above 1200. By branch, counted from the lowest at each wavevector, the first 6 carry 8, 27, 11, 3, 1 and 1%, and the other 126 together 48%.", "These are the 8 modes with the largest shares of the heat on this mesh of 105 wavevectors, each with its number of equivalent wavevectors, its frequency, speed and lifetime, and their joint share: branch 3 at q = (0, 1/7, 0), ×2, 49 cm⁻¹, 5.0 km/s, 4.2 ps, 8.9%; branch 2 at q = (0, 1/7, 0), ×2, 27 cm⁻¹, 3.0 km/s, 9.4 ps, 7.2%; branch 2 at q = (1/5, 1/7, 1/3), ×8, 49 cm⁻¹, 2.8 km/s, 3.2 ps, 7.0%; branch 2 at q = (1/5, 0, 0), ×2, 27 cm⁻¹, 3.2 km/s, 7.5 ps, 5.7%; branch 2 at q = (1/5, 1/7, 0), ×4, 37 cm⁻¹, 2.9 km/s, 2.9 ps, 3.3%; branch 2 at q = (0, 1/7, 1/3), ×4, 42 cm⁻¹, 2.9 km/s, 1.9 ps, 2.5%; branch 1 at q = (1/5, 1/7, 0), ×4, 34 cm⁻¹, 2.6 km/s, 2.3 ps, 2.3%; branch 1 at q = (1/5, 0, 0), ×2, 22 cm⁻¹, 2.6 km/s, 3.9 ps, 1.9%. The modes nearest Γ also stand for the longer waves that the mesh misses, so their shares, and those of the lowest frequencies, depend on the mesh. The four-phonon rates are sampled at random, so the lifetime and share of a mode that is scattered mostly that way can be far off.", "It would be 38% higher without four-phonon scattering, the same with one isotope of each element, and the same by relaxation times. Tunnelling between modes gives 70% of it, or 0.77 W/(m K), which is left out of the shares of the heat above. Our own correction for the longest sound waves, which phono3py's mesh samples poorly, gives 5% of the conductivity. In grains of 100 nm, whose walls scatter every phonon, it is 1.07 W/(m K), or 97% as much. Of the heat in those grains, tunnelling aside, half is carried below 74 cm⁻¹ and nine tenths below 579, and the lowest three branches carry 43%. With the bulk crystal's tunnelling, the conductivity within such a grain is 0.99 W/(m K) along a, 1.23 along b and 1.00 along c. Tunnelling isn't calculated again for the mean values without four-phonon scattering, with one isotope of each element and in grains, but is held at 0.77 W/(m K).", "By the fitted force constants, the lowest optical mode at Γ is 48 cm⁻¹, moving the atoms mostly along b, with 45% of its kinetic energy on Hf, 44% on O (27% on O6) and 11% on S; and the lowest mode of the waves that double the cell, at q = (0, 0, 1/2), is 36 cm⁻¹, moving the atoms mostly along b, with 48% of its kinetic energy on Hf, 37% on O (19% on O6) and 15% on S. Under 40 cm⁻¹ the fit can be off by tens of cm⁻¹, and can hide a weak instability.", "At 600 K its phonons are strongly damped. Heat then also shifts their frequencies, which is left out, and can change the value by a third or more. The widths and the four-phonon share may be too high, and the conductivity too low, since the crystal has stiff bonds, with phonons up to 1361 cm⁻¹, and where such bonds swing, as in a molecular ion, this method can overstate four-phonon scattering.", "A separate calculation of its harmonic spectrum, by frozen waves, found no imaginary mode at its own wavevectors."]}, "run_times": {"this_property": ["Drawing of randomly displaced supercells: 3 s on 4 vCPUs (AMD EPYC).", "r²SCAN single point, 40 runs: from 15 s (132 atoms, 2 k-points) to 80 s (220 atoms, 4 k-points) on 16 vCPUs (AMD EPYC), summing to 20 min.", "r²SCAN DFPT permittivity and Born charges with their ground state (44 atoms, 24 k-points, further k-points of its own for the field's response): 42 s on 16 vCPUs (AMD EPYC).", "phono3py and FourPhonon, phonon Boltzmann transport with three-phonon scattering and randomly sampled four-phonon processes, after a fit of force constants to given forces (44 atoms, 105 three-phonon q-points): 9.1 min on 16 vCPUs (AMD EPYC).", "Together these used 8.0 vCPU-hours."]}}